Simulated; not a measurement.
{"formula": "V6GaGe", "space_group": "Pm-3", "property": "orbital make-up of the electronic states", "method": {"name": "r²SCAN, with Löwdin's projections of the states", "program": "our DFT code", "known_error": "In our tests on 61 crystals, our DFT code and VASP agreed within 0.05 eV on a centre and 1 point on a share nine times in ten, but another choice of orbitals often changes a share by 10 to 60% of itself, and typically moves a centre by 0.1 eV, or by 0.3 for an early metal's d and 0.7 for a metal's p."}, "notes": ["Our DFT code projects the states on free atoms' orbitals, made orthogonal by Löwdin's method, and our own script averages over energy, so counts and shares are approximate.", "A shell's centre is the mean energy of the middle 80% of its filled states, over all its element's atoms, and its marks are the means around their 10% and 90% points. Its count includes its share of the bonds, so a formally empty shell has one too.", "Energies are from the Fermi level, and states are counted down to −17 eV. A shell may have gaps between its marks, so its centre is a mean and needn't be a level. Weight in a distant band can pull a mark far out, and the centre too.", "Densities of states are of both spins, and are converged to about 5%, except beside narrow peaks and in dips. Those at the Fermi level are averaged over about 0.1 eV, so beside a steep edge they take in its tail.", "The rest of the states lies in shells that aren't named, such as most elements' outer s, or in no orbital, as between the atoms. Most metals' empty p shells aren't projected on, so their neighbours' counts and shares take in part of that weight."], "caution": "The crystal's structure or ground state is in some doubt; see the notes after the results.", "structure": {"cell": {"a": 4.768}, "sites": [["V", "6f", 0.251, 0, 0.5], ["Ga", "1a", 0, 0, 0], ["Ge", "1b", 0.5, 0.5, 0.5]], "relaxed_in": "r²SCAN", "starting_structure": "a calculated one from the Materials Project"}, "values": {"filled_shells": {"V 3d": {"electrons_per_atom": 4.0, "centre_eV": -1.53, "lower_mark_eV": -3.6, "upper_mark_eV": -0.3}, "Ga 4s": {"electrons_per_atom": 1.2, "centre_eV": -7.36, "lower_mark_eV": -7.9, "upper_mark_eV": -4.4}, "Ga 4p": {"electrons_per_atom": 2.8, "centre_eV": -2.83, "lower_mark_eV": -4.9, "upper_mark_eV": -1.0}, "Ge 4s": {"electrons_per_atom": 1.4, "centre_eV": -9.66, "lower_mark_eV": -10.3, "upper_mark_eV": -6.4}, "Ge 4p": {"electrons_per_atom": 3.3, "centre_eV": -3.67, "lower_mark_eV": -5.0, "upper_mark_eV": -1.5}}, "states_at_the_fermi_level_per_eV_per_atom": 1.18, "mean_states_per_eV_per_atom_in_ranges_from_the_fermi_level": {"−1.5 to 0 eV": 1.09, "−0.3 to 0 eV": 1.24, "0 to 0.3 eV": 1.05, "0 to 1.5 eV": 0.7}, "shares_at_the_fermi_level_percent": {"V 3d": 87, "Ga 4p": 3, "Ge 4p": 2, "the rest": 8}, "states_at_the_fermi_level_per_eV_per_atom_of_its_element": {"V 3d": 1.37, "Ga 4s": 0.019, "Ga 4p": 0.3, "Ge 4s": 0.019, "Ge 4p": 0.18}}, "ground_state": {"method": "r²SCAN", "program": "our DFT code", "energy_above_hull_meV_per_atom": 25, "magnetic_order": "antiferromagnetic", "kind_of_order_is_decided_in_this_method": false}, "notes_on_the_results": {"notes": ["Within 1.5 eV of the Fermi level the density of states, per eV and atom and averaged over about 0.1 eV, is highest (1.46) at the lower end of that range. Within 1.5 eV of the Fermi level it is lowest (0.42) at +0.60 eV.", "The remaining notes are on the crystal's structure and ground state.", "The magnetic order is undecided, since the lowest states are too close to rank with confidence. DFT often gives a metal weak moments that the real one lacks, so this one's may not be real.", "In its magnetic order, a distortion shifts atoms by up to 0.01 Å, which is averaged out in the structure that is given."]}, "run_times": {"this_property": ["Our DFT code, r²SCAN single point with density of states (16 atoms, 288 k-points, 1,400-point k-mesh for the density of states, spin-polarised): 2.7 min on 16 vCPUs (AMD EPYC)."]}}